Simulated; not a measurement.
{"formula": "WO(AsO4)", "space_group": "C2/c", "property": "band gap", "method": {"name": "HSE06, without phonons or spin–orbit coupling", "program": "dft", "known_error": "In our one test on a magnet of a 4d or 5d metal HSE06's gap was about 2 eV wider than the measured one, and in 44 magnetic insulators of 3d metals it missed by 0.7 eV on average."}, "notes": ["Spin–orbit coupling, which is left out, may change this gap.", "An atomic sphere holds only a third to three quarters of a 4d or 5d ion's spin.", "Coordinates of k are in the reciprocal axes of the conventional cell.", "The remaining notes are on the crystal's structure and ground state.", "The gap in r²SCAN+U may be too narrow, but a U on Mo or W can also open a gap in a crystal that is really a metal.", "The magnetic orders were compared without spin–orbit coupling, which is strong on W, and can change which is lowest.", "r²SCAN+U can choose the wrong magnetic order, or give one to a crystal that really has none.", "A U can give moments to a compound with one d electron that really has none, as it does the metal SrVO₃, and VO₂, whose ions really pair."], "caution": "Some of these results are doubtful; see the notes after them.", "structure": {"cell": {"a": 7.655, "b": 7.488, "c": 7.416, "beta": 120.37}, "sites": [["W", "4a", 0, 0, 0], ["As", "4e", 0, 0.3862, 0.25], ["O", "4e", 0, 0.9478, 0.25], ["O", "8f", 0.0261, 0.259, 0.4499], ["O", "8f", 0.1996, 0.4749, 0.8403]], "relaxed_in": "r²SCAN+U (U = 3 eV on W)", "starting_structure": "a calculated one from the Alexandria database"}, "values": {"band_gap_eV": 1.08, "gap_type": "indirect", "valence_top_at": "zone-boundary point k = (0.5, 0.5, −0.5)", "conduction_bottom_at": "zone-boundary point k = (0.5, 0.5, 0)", "least_direct_gap_eV": 1.12, "least_direct_gap_at": "zone-boundary point k = (0.5, 0.5, 0)", "band_gap_with_spin_orbit_eV": null, "sizes_of_the_largest_moments_within_atomic_spheres_μB": {"W": 0.41}}, "ground_state": {"method": "r²SCAN+U", "program": "dft", "energy_above_hull_meV_per_atom": 88, "band_gap_eV": 1.25, "band_gap_with_spin_orbit_eV": 1.2, "magnetic_order": "antiferromagnetic"}, "notes_on_the_results": {"notes": ["HSE06 can hold up moments and open a false gap in a compound of a 4d or 5d metal that is really a metal, as many ruthenates and molybdates are.", "HSE06 with spin–orbit coupling isn't set up here for magnets. The change that the coupling makes in r²SCAN+U would leave a gap of 1.02 eV, but what it does to this partly filled shell there needn't hold in HSE06."]}, "run_times": {"this_property": ["HSE06 single point with band energies, 2 runs (14 atoms, 45 k-points, spin-polarised): 43 s (bands at 8 k-points) and 59 s (bands at 6 k-points) on 16 vCPUs (AMD EPYC).", "PBEsol+U single point, 2 runs (14 atoms, 18 k-points, spin-polarised): 8 to 9 s each on 4 vCPUs (AMD EPYC).", "PBEsol+U search for the lowest filling of the orbitals (14 atoms, 18 k-points, spin-polarised, light settings): 32 s on 4 vCPUs (AMD EPYC).", "Together these used 30 vCPU-minutes."]}}